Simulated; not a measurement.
{"formula": "Ba2CePoO6", "space_group": "R-3", "property": "relaxed structure and formation energy", "method": {"name": "r²SCAN", "program": "our DFT code", "known_error": "On oxides and halides in our tests, it missed measured formation enthalpies by 0.07 eV per atom and volumes by 1% on average."}, "notes": ["A learned potential took the relaxation's first steps, and DFT finished it. No distortion of lower symmetry was looked for, except any that an order of spins or orbitals brings, so the crystal may be unstable against one.", "The values with spin–orbit coupling rest on a further run, with no atom moved. All the others leave it out. In our tests on six compounds, our DFT code and VASP differed by 0.01 eV per atom on average in the coupling's effect on the formation energy.", "The hull is built from a list of measured and predicted phases of these elements, in the same method. Most of those were relaxed by a learned potential and then loosely by DFT, which in a few left the potential's cell as it was.", "Without spin–orbit coupling, which lowers free atoms of Tl, Pb, Bi and Po, the cohesive energy is too high.", "The density takes Po's mass number as 209.", "Through its 9 O, Ba shares faces with 1 Ce and 1 Po, edges with 6 Ba, 3 Ce and 3 Po, and corners with 6 Ba. Through its 6 O, Ce shares faces with 2 Ba, edges with 6 Ba, and corners with 6 Po. Through its 6 O, Po shares faces with 2 Ba, edges with 6 Ba, and corners with 6 Ce.", "The formation energy is relative to bcc Ba, fcc Ce, simple cubic Po and O₂ molecules.", "Nearly all the compounds of Po from which the hull is built are copies of like elements' compounds, so a missing competing phase is likelier than usual.", "Polonium has no stable isotope, so this crystal is radioactive."], "caution": "Some of these results are doubtful; see the notes after them.", "structure": {"cell": {"a": 6.256, "c": 15.105}, "sites": [["Ba", "6c", 0, 0, 0.251], ["Ce", "3a", 0, 0, 0], ["Po", "3b", 0, 0, 0.5], ["O", "18f", 0.0013, 0.4332, 0.2504]], "relaxed_in": "r²SCAN", "before_relaxation": {"source": "a guess, made by putting other elements into another crystal's structure, with its cell estimated from like compounds, by learned potentials and a fit to DFT's volumes", "space_group": "R-3", "cell": {"a": 6.262, "c": 15.172}, "sites": [["Ba", "6c", 0, 0, 0.2508], ["Ce", "3a", 0, 0, 0], ["Po", "3b", 0, 0, 0.5], ["O", "18f", 0.0041, 0.446, 0.2495]]}}, "values": {"formation_energy_eV_per_atom": -2.7, "energy_above_hull_meV_per_atom": 0, "cohesive_energy_eV_per_atom": 5.43, "band_gap_eV": 1.52, "gap_is_direct": true, "least_direct_gap_eV": 1.52, "density_g_per_cm3": 7.0, "volume_Å3_per_atom": 17.07, "magnetic_order": "none", "formation_energy_with_spin_orbit_eV_per_atom": -2.631, "band_gap_with_spin_orbit_eV": 1.42, "least_direct_gap_with_spin_orbit_eV": 1.44, "dimensions_of_bonding": 3, "is_polar": false, "nearest_neighbours_Å": {"Ce–O": 2.24, "Po–O": 2.24, "Ba–O": 2.71}, "neighbours": {"Ba": "9 O (3 at 2.71, 3 at 3.11 and 3 at 3.15 Å) [3 more O at 3.55 Å]", "Ce": "6 O at 2.24 Å [CeO₆ octahedron]", "Po": "6 O at 2.24 Å [PoO₆ octahedron]", "O": "1 Po at 2.24 Å, 1 Ce at 2.24 Å and 3 Ba (1 at 2.71, 1 at 3.11 and 1 at 3.15 Å)"}, "shortest_distances_of_other_pairs_Å": {"Ba–Po": 3.76, "Ba–Ce": 3.79}, "lowest_mixture_of_other_formulas": [{"formula": "BaCeO3", "space_group": "Pnma", "share_of_atoms": 0.5, "formation_energy_eV_per_atom": -3.428, "structure_is_from": "the Materials Project"}, {"formula": "BaPoO3", "space_group": "I4/mcm", "share_of_atoms": 0.5, "formation_energy_eV_per_atom": -1.952, "structure_is_by_analogy": true}], "energy_above_that_mixture_meV_per_atom": -9}, "notes_on_the_results": {"notes": ["Another structure of this formula, one built by analogy with a form of Ba₂PbPuO₆, in space group Fm-3m, lies 36 meV per atom above the crystal.", "The relaxed crystal is itself among the listed phases, one built by analogy with a form of Ba₂PbCeO₆.", "No moments survive from a start with parallel spins.", "The band gap is direct, at the zone-boundary point k = (0.5, 0, 0.5). The conduction bands are as low at the zone-boundary point k = (0, 0, 1.5), to within 0.01 eV. Here k is in the reciprocal axes of the conventional cell.", "Spin–orbit coupling narrows the gap in r²SCAN little, if at all. In our tests on such compounds of Pb, Bi or Po, that gap was typically 20 to 30% narrower than HSE06's, which may itself be too wide."]}, "run_times": {"relaxation_and_ground_state": ["The learned potential PET-MAD, first guess at the structure, which DFT may not use (10 atoms): 14 s on 4 vCPUs (AMD EPYC).", "Our DFT code, r²SCAN single point, 3 runs (10 atoms): from 10 s (50 k-points) to 27 s (6×6×6 k-mesh) on 4 vCPUs (Intel Xeon), summing to 61 s.", "Our DFT code, r²SCAN relaxation (10 atoms, 4×4×4 k-mesh, 6 steps): 52 s on 4 vCPUs (Intel Xeon).", "Our DFT code, r²SCAN single point with band energies, 2 runs (10 atoms, 4×4×4 k-mesh): 21 s (bands at 55 k-points) and 28 s (bands at 80 k-points) on 4 vCPUs (Intel Xeon).", "Our DFT code, r²SCAN+SOC single point with band energies (10 atoms, 50 k-points, bands at 8 k-points): 23 s on 16 vCPUs (Intel Xeon).", "Together these used 18 vCPU-minutes."]}}